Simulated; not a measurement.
{"formula": "Ce2N2H", "space_group": "P-3m1", "property": "Bader charges", "method": {"name": "r²SCAN, with Bader's analysis of the density", "program": "our DFT code", "known_error": "In our tests on over 100 crystals, our DFT code's and VASP's mean charges of an element differed by 0.01 e in the median, and by about 0.3 e at most, in perchlorates, where our DFT code's match a calculation with all the electrons."}, "notes": ["A Bader charge is not an oxidation state: in a salt it's usually smaller, and in an alloy it also counts how the atoms share the space.", "Our own script averages the atoms' charges, and gives any maximum of the density on a bond between two like atoms of a non-metal or metalloid to those atoms.", "Electrons between the atoms, as in an electride, count as an atom's unless the density has a maximum there.", "The remaining notes are on the crystal's structure and ground state.", "r²SCAN leaves the 4f electron of trivalent Ce at the Fermi level, which can make an insulator a metal. A partly filled 4f shell has several states in r²SCAN, and a calculation can end in one that is up to 0.1 eV per atom above the lowest.", "r²SCAN can give a metal moments that are too large, or that the real one lacks, and can choose the wrong order."], "caution": "The crystal's structure or ground state is in some doubt; see the notes after the results.", "structure": {"cell": {"a": 3.986, "c": 5.632}, "sites": [["Ce", "2d", "1/3", "2/3", 0.2602], ["N", "2d", "1/3", "2/3", 0.6699], ["H", "1a", 0, 0, 0]], "relaxed_in": "r²SCAN", "starting_structure": "a calculated one, made by putting other elements into a structure from the Materials Project or the Crystallography Open Database and relaxing it with the learned potential PET-OMat"}, "values": {"mean_charges_e": {"Ce": 1.92, "N": -1.59, "H": -0.65}, "mean_basin_volumes_Å3": {"Ce": 18.7, "N": 15.2, "H": 9.8}}, "ground_state": {"method": "r²SCAN", "program": "our DFT code", "energy_above_hull_meV_per_atom": 15, "magnetic_order": "ferromagnetic", "kind_of_order_is_decided_in_this_method": false}, "notes_on_the_results": {"notes": ["The remaining notes are on the crystal's structure and ground state.", "The magnetic order is undecided, since the lowest states are too close to rank with confidence."]}, "run_times": {"this_property": ["Our DFT code, r²SCAN single point with Bader charges (5 atoms, 1,728 k-points, spin-polarised): 2.0 min on 4 vCPUs (Intel Xeon)."]}}